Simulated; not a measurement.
{"material": "amorphous MgSiO₃ on monolayer MoS₂", "family": "amorphous insulators on monolayer channels", "design": {"channel": "MoS2", "host": "Si", "guest": "Mg", "share": 0.5, "nitrogen": 0}, "what": "one periodic stack of amorphous MgSiO₃ and monolayer MoS₂, with two interfaces", "formula": "Mg27Mo12H8O85S24Si27", "method": "A stack is periodic, with one perfect trigonal prismatic sheet of 12 formula units between the two faces of a film of the insulator. The film was melted and quenched alone by the learned potential PET-MAD, with every mass set to 25 u, and four hydrogens on each face, which extra anions balance (two H₂O in an oxide). Restraints kept it within 21 Å, the anions apart, and each hydrogen on an anion near its face. That potential, with D3's dispersion, laid the sheet on the film and set the stack's height. Then r²SCAN+rVV10 relaxed its atoms for up to about eight steps at Γ, and r²SCAN at one other k-point lined up the sheet and the film's middle by the potentials at their atoms. The insulator's edges are medians over 6 cells of the glass alone, which PET-MAD quenched and r²SCAN relaxed. They are from PBE0 with 1/ε∞ of exact exchange, in one snapshot of PET-MAD's zero-point and 300 K vibrations. The sheet is cut from the 2H crystal, as r²SCAN+rVV10 relaxes that. Its edges are the free sheet's in HSE06, each moved as spin–orbit coupling moves r²SCAN's. The code is our DFT code, but for the crystal, the spin–orbit shifts and the glass's ε∞, which are VASP's.", "check_against_measurements": {"summary": "This method failed its check, against 20 barriers for holes by photoemission on MoS₂ and WS₂ of one or more layers. A change of insulator was 1.31 eV off (root mean square), where 0.5 was allowed and predicting no change gives 1.28. The values were 1.0 eV off, and the worst, one each of TiO₂ and ZnO, 2.5 eV. Three changes of channel on silica were 0.95 eV off, against 0.57. Six conduction edges by internal photoemission were from 0.4 eV too low to 1.4 eV too high. These figures are from before hydrogen was tethered to the anions in the melt. The channel's gap, which the barrier for electrons subtracts, is unchecked, as are the density, the permittivity and the bonds.", "properties": {}}, "caveats": ["The barriers rest on the dipoles of the film's faces, which the potential and the assumed amount of hydrogen set, and the standard errors leave that out. The potential feels no long-range field, and nothing keeps a film unpolarised. So a stack's barriers are for the film's middle, between faces whose own can differ by 2 eV. An insulator that is grown on a sheet may meet it quite differently, and its screening of the sheet's gap isn't included.", "A stack has a gap if r²SCAN gives it over 0.3 eV at its one k-point. The others are averaged in, and the mean is unsound if they are the majority.", "By our own rule, a cell is partly crystallised if its cations' strongest Bragg peak is over half a perfect crystal's. Glassy ones have 0.15 to 0.4 of it, and some lie between.", "The hybrid's gaps of these glasses can miss those of real films by about 2 eV either way. Silica's is 9.9 eV against a measured 8.9 (Afanas'ev and Stesmans, 2000).", "The quick quench leaves defects in some films, such as molecules of water, or silicon with under four anions."], "against_photoemission": "This very pair wasn't compared. In the check's SiO₂ on monolayer MoS₂, the insulator's conduction edge over the channel's valence edge is 1.41 eV above one group's measured value. In the check's SiO₂ on multilayer MoS₂, the insulator's conduction edge over the channel's valence edge is 0.97 eV above one group's measured value. This design may miss by another amount.", "this_stack": {"electron_barrier_ev": 2.564, "hole_barrier_ev": 3.208, "r2scan_gap_at_one_k_point_ev": 2.087}, "mean_of_all_stacks": {"electron_barrier_ev": 2.913, "hole_barrier_ev": 2.859, "percent_with_a_gap": 100.0}, "partly_crystallised": false, "strongest_bragg_peak_of_the_cations": 0.208, "closest_pair_across_without_hydrogen": {"atoms": "S–O", "angstrom": 2.93}, "hydrogens_on_no_anion": 0, "oxygens_with_two_or_more_hydrogens": 2, "silicons_with_under_four_anions": 0, "quench_ps": 14.4, "structure_from_learned_potential": {"lattice_angstrom": [[11.0, 0.0, 0.0], [-5.5, 9.526, 0.0], [0.0, 0.0, 26.079]], "sites_fractional": [["Mo", 0.1349, 0.6463, 0.0647], ["S", 0.8003, 0.3148, 0.0066], ["S", 0.8018, 0.314, 0.1254], ["Mo", 0.3008, 0.9796, 0.0648], ["S", 0.9666, 0.6446, 0.0059], ["S", 0.9692, 0.6472, 0.1249], ["Mo", 0.135, 0.1473, 0.0648], ["S", 0.8026, 0.8133, 0.005], ["S", 0.8, 0.8125, 0.1242], ["Mo", 0.3022, 0.4805, 0.0639], ["S", 0.9684, 0.1477, 0.0053], ["S", 0.968, 0.1467, 0.1245], ["Mo", 0.4684, 0.813, 0.0638], ["S", 0.1338, 0.4792, 0.005], ["S", 0.1366, 0.4808, 0.1242], ["Mo", 0.4686, 0.3148, 0.065], ["S", 0.1336, 0.9797, 0.0057], ["S", 0.1335, 0.9798, 0.1243], ["Mo", 0.6348, 0.6467, 0.064], ["S", 0.302, 0.3129, 0.0047], ["S", 0.3017, 0.3157, 0.1241], ["Mo", 0.8016, 0.9796, 0.0647], ["S", 0.4681, 0.6469, 0.0039], ["S", 0.4685, 0.6472, 0.1233], ["Mo", 0.6356, 0.1473, 0.0654], ["S", 0.3009, 0.8135, 0.0047], ["S", 0.3028, 0.8132, 0.1239], ["Mo", 0.8007, 0.4802, 0.0659], ["S", 0.4682, 0.1469, 0.0061], ["S", 0.469, 0.1475, 0.1243], ["Mo", 0.9673, 0.8123, 0.0651], ["S", 0.6357, 0.4796, 0.0052], ["S", 0.6342, 0.4823, 0.1246], ["Mo", 0.9678, 0.3137, 0.0652], ["S", 0.6356, 0.9819, 0.0051], ["S", 0.6342, 0.9787, 0.124], ["Mg", 0.4207, 0.239, 0.8694], ["O", 0.9215, 0.9054, 0.2621], ["O", 0.0777, 0.2207, 0.4172], ["O", 0.3147, 0.2623, 0.6602], ["O", 0.5075, 0.5094, 0.33], ["Mg", 0.1517, 0.1556, 0.7898], ["Mg", 0.9707, 0.8051, 0.777], ["Si", 0.524, 0.9921, 0.495], ["Si", 0.3579, 0.4138, 0.8228], ["Mg", 0.1266, 0.0581, 0.6787], ["Si", 0.3893, 0.7092, 0.4449], ["O", 0.7355, 0.6318, 0.273], ["O", 0.6753, 0.0091, 0.611], ["Si", 0.397, 0.0935, 0.7532], ["O", 0.4471, 0.8764, 0.4508], ["O", 0.7591, 0.3977, 0.4314], ["O", 0.7513, 0.9189, 0.8913], ["Mg", 0.4953, 0.6891, 0.7773], ["O", 0.2569, 0.3936, 0.4886], ["O", 0.9286, 0.1294, 0.3092], ["Si", 0.2295, 0.2841, 0.444], ["O", 0.9279, 0.0806, 0.5329], ["O", 0.3779, 0.5675, 0.8348], ["O", 0.4199, 0.8588, 0.65], ["O", 0.2232, 0.4289, 0.3291], ["Si", 0.3382, 0.0617, 0.4512], ["O", 0.7704, 0.6789, 0.7663], ["O", 0.2872, 0.3685, 0.7648], ["Si", 0.6252, 0.4837, 0.298], ["O", 0.87, 0.9268, 0.4445], ["O", 0.0342, 0.3813, 0.7576], ["O", 0.2559, 0.0998, 0.7405], ["O", 0.7276, 0.3882, 0.6259], ["O", 0.3568, 0.6889, 0.7331], ["O", 0.1949, 0.514, 0.5727], ["O", 0.4257, 0.1173, 0.8131], ["Mg", 0.3852, 0.5525, 0.5463], ["O", 0.2822, 0.0523, 0.9018], ["O", 0.5218, 0.5592, 0.7282], ["O", 0.9482, 0.3149, 0.5909], ["Mg", 0.518, 0.5638, 0.4179], ["O", 0.92, 0.3009, 0.4763], ["O", 0.5783, 0.2141, 0.8975], ["Si", 0.0814, 0.7813, 0.6641], ["Si", 0.3981, 0.2147, 0.2695], ["O", 0.2944, 0.1339, 0.2221], ["Mg", 0.6547, 0.7068, 0.6151], ["O", 0.9583, 0.0147, 0.6298], ["O", 0.0075, 0.8337, 0.7044], ["Si", 0.7507, 0.3375, 0.3723], ["Mg", 0.9077, 0.4667, 0.578], ["O", 0.5097, 0.4215, 0.8266], ["O", 0.6823, 0.0966, 0.8412], ["Mg", 0.4981, 0.7753, 0.329], ["Si", 0.8492, 0.7822, 0.4155], ["Mg", 0.6945, 0.8082, 0.4948], ["Mg", 0.2298, 0.4906, 0.7298], ["O", 0.4512, 0.9364, 0.5528], ["O", 0.9579, 0.6316, 0.6324], ["Si", 0.9367, 0.9662, 0.5701], ["O", 0.3772, 0.1866, 0.5715], ["O", 0.3865, 0.9451, 0.7373], ["O", 0.0615, 0.946, 0.5471], ["O", 0.6941, 0.8055, 0.6864], ["Mg", 0.0606, 0.9585, 0.4744], ["Si", 0.3371, 0.8058, 0.7038], ["O", 0.4823, 0.6694, 0.4845], ["Si", 0.156, 0.9375, 0.869], ["Mg", 0.7124, 0.5301, 0.822], ["Mg", 0.3324, 0.67, 0.8829], ["O", 0.1681, 0.7171, 0.6931], ["O", 0.8463, 0.7861, 0.354], ["Si", 0.0885, 0.6954, 0.8598], ["Mg", 0.6986, 0.2584, 0.6938], ["Mg", 0.2518, 0.9818, 0.5632], ["O", 0.7182, 0.602, 0.6643], ["O", 0.7043, 0.6665, 0.4414], ["O", 0.9869, 0.7796, 0.4345], ["O", 0.231, 0.9204, 0.4829], ["Si", 0.9908, 0.2599, 0.7145], ["Si", 0.7187, 0.2501, 0.8659], ["O", 0.2238, 0.6319, 0.4581], ["O", 0.5346, 0.3673, 0.2546], ["O", 0.2292, 0.8458, 0.8419], ["Si", 0.3359, 0.2933, 0.6004], ["O", 0.4545, 0.122, 0.2957], ["O", 0.2502, 0.1481, 0.4606], ["Si", 0.473, 0.0579, 0.3494], ["O", 0.9678, 0.5394, 0.5051], ["O", 0.6276, 0.172, 0.3721], ["Mg", 0.8975, 0.1161, 0.4605], ["Si", 0.3385, 0.3888, 0.3391], ["O", 0.6839, 0.0265, 0.4964], ["O", 0.131, 0.5901, 0.8833], ["Mg", 0.102, 0.714, 0.4647], ["Mg", 0.1153, 0.4564, 0.4978], ["O", 0.3592, 0.369, 0.4021], ["O", 0.1851, 0.2801, 0.5844], ["Mg", 0.7984, 0.0026, 0.6691], ["O", 0.4333, 0.6705, 0.3912], ["O", 0.4855, 0.8627, 0.8788], ["Mg", 0.0347, 0.3045, 0.3518], ["O", 0.024, 0.1364, 0.7284], ["O", 0.0389, 0.7863, 0.8983], ["Si", 0.6835, 0.6718, 0.7161], ["Si", 0.7886, 0.7894, 0.2967], ["O", 0.8972, 0.357, 0.3569], ["O", 0.8604, 0.2947, 0.9], ["O", 0.5067, 0.7342, 0.5865], ["Mg", 0.5798, 0.3274, 0.5677], ["O", 0.8292, 0.1871, 0.6959], ["Si", 0.6424, 0.9333, 0.8512], ["O", 0.5223, 0.2244, 0.7206], ["Si", 0.5162, 0.8817, 0.6006], ["O", 0.7673, 0.6701, 0.8802], ["Mg", 0.801, 0.1472, 0.5566], ["O", 0.787, 0.8154, 0.5615], ["O", 0.1837, 0.9147, 0.6311], ["O", 0.6956, 0.4262, 0.3381], ["Mg", 0.9218, 0.4612, 0.7792], ["O", 0.1116, 0.3694, 0.6688], ["O", 0.8278, 0.4619, 0.7157], ["O", 0.7347, 0.3274, 0.5315], ["O", 0.6721, 0.8326, 0.2983], ["O", 0.4469, 0.9078, 0.3387], ["O", 0.6438, 0.8579, 0.8001], ["O", 0.0708, 0.9681, 0.8254], ["O", 0.3564, 0.0557, 0.3907], ["O", 0.9813, 0.6432, 0.8113], ["O", 0.4729, 0.4476, 0.5823], ["O", 0.2562, 0.2732, 0.8543], ["O", 0.3052, 0.2457, 0.31], ["O", 0.4892, 0.1181, 0.4806], ["Mg", 0.4233, 0.3434, 0.7209], ["O", 0.7579, 0.3728, 0.8234], ["Si", 0.1104, 0.3676, 0.6045], ["Si", 0.8097, 0.5243, 0.6632], ["Mg", 0.4349, 0.0099, 0.8709], ["Si", 0.8379, 0.3884, 0.4817], ["H", 0.9585, 0.0708, 0.2911], ["H", 0.9987, 0.8904, 0.255], ["H", 0.3264, 0.0894, 0.1981], ["H", 0.8272, 0.0745, 0.308], ["H", 0.757, 0.954, 0.9255], ["H", 0.9408, 0.3883, 0.8979], ["H", 0.8651, 0.7159, 0.8928], ["H", 0.744, 0.7451, 0.8816]]}, "structure_after_r2scan": {"lattice_angstrom": [[11.0, 0.0, 0.0], [-5.5, 9.526, 0.0], [0.0, 0.0, 26.079]], "sites_fractional": [["Mo", 0.0987, 0.6248, 0.0617], ["S", 0.7645, 0.2915, 0.0039], ["S", 0.766, 0.2927, 0.1234], ["Mo", 0.2649, 0.9583, 0.062], ["S", 0.9304, 0.6232, 0.0025], ["S", 0.9329, 0.6253, 0.1222], ["Mo", 0.0992, 0.1255, 0.0625], ["S", 0.7667, 0.7928, 0.0021], ["S", 0.7642, 0.79, 0.1219], ["Mo", 0.2649, 0.4584, 0.0611], ["S", 0.9325, 0.1262, 0.0028], ["S", 0.9323, 0.1248, 0.1225], ["Mo", 0.4324, 0.7928, 0.0613], ["S", 0.0962, 0.4567, 0.0021], ["S", 0.1003, 0.4596, 0.1219], ["Mo", 0.4322, 0.2926, 0.0622], ["S", 0.0982, 0.959, 0.0027], ["S", 0.0981, 0.9579, 0.1222], ["Mo", 0.5986, 0.6253, 0.061], ["S", 0.2654, 0.2908, 0.0019], ["S", 0.2657, 0.2939, 0.1218], ["Mo", 0.7658, 0.9582, 0.0625], ["S", 0.4307, 0.6259, 0.0003], ["S", 0.432, 0.6254, 0.1207], ["Mo", 0.6, 0.1254, 0.0634], ["S", 0.2651, 0.7927, 0.0015], ["S", 0.2658, 0.7915, 0.1214], ["Mo", 0.7647, 0.4582, 0.0629], ["S", 0.4341, 0.1253, 0.0035], ["S", 0.4322, 0.1251, 0.1218], ["Mo", 0.9318, 0.7913, 0.0622], ["S", 0.599, 0.4574, 0.0019], ["S", 0.598, 0.4602, 0.1219], ["Mo", 0.9318, 0.2921, 0.0629], ["S", 0.6009, 0.9613, 0.0025], ["S", 0.5984, 0.9564, 0.1224], ["Mg", 0.4273, 0.2442, 0.8711], ["O", 0.9305, 0.9049, 0.2665], ["O", 0.0878, 0.2246, 0.4177], ["O", 0.3243, 0.2719, 0.661], ["O", 0.5182, 0.5112, 0.3311], ["Mg", 0.158, 0.1601, 0.7912], ["Mg", 0.9819, 0.8088, 0.7781], ["Si", 0.5312, 0.9956, 0.4954], ["Si", 0.3643, 0.4188, 0.8247], ["Mg", 0.1364, 0.0652, 0.6795], ["Si", 0.3985, 0.7149, 0.4449], ["O", 0.743, 0.6312, 0.2724], ["O", 0.6838, 0.0143, 0.6117], ["Si", 0.4055, 0.0996, 0.7545], ["O", 0.4542, 0.8819, 0.4504], ["O", 0.7683, 0.4, 0.43], ["O", 0.7754, 0.9422, 0.8899], ["Mg", 0.5019, 0.6967, 0.7793], ["O", 0.2659, 0.3993, 0.4892], ["O", 0.9443, 0.1366, 0.3074], ["Si", 0.2392, 0.289, 0.4449], ["O", 0.936, 0.0838, 0.5327], ["O", 0.3852, 0.5731, 0.8365], ["O", 0.4272, 0.8669, 0.6505], ["O", 0.236, 0.4375, 0.3308], ["Si", 0.346, 0.0654, 0.4516], ["O", 0.7813, 0.6824, 0.7678], ["O", 0.2962, 0.374, 0.7664], ["Si", 0.6325, 0.4835, 0.2977], ["O", 0.8745, 0.9287, 0.4447], ["O", 0.0435, 0.3875, 0.758], ["O", 0.2647, 0.1065, 0.7416], ["O", 0.7371, 0.3953, 0.6261], ["O", 0.3657, 0.6953, 0.7333], ["O", 0.2035, 0.5206, 0.5731], ["O", 0.4341, 0.1242, 0.8144], ["Mg", 0.394, 0.5601, 0.5476], ["O", 0.29, 0.0583, 0.9036], ["O", 0.5311, 0.5666, 0.7307], ["O", 0.9567, 0.3203, 0.5901], ["Mg", 0.5292, 0.5692, 0.4192], ["O", 0.9274, 0.3044, 0.4762], ["O", 0.5873, 0.2215, 0.8993], ["Si", 0.0893, 0.7889, 0.6649], ["Si", 0.4005, 0.2164, 0.2701], ["O", 0.2934, 0.1383, 0.2234], ["Mg", 0.6633, 0.7121, 0.6169], ["O", 0.9685, 0.0217, 0.63], ["O", 0.0147, 0.8397, 0.7053], ["Si", 0.7569, 0.3359, 0.3715], ["Mg", 0.9149, 0.4726, 0.5778], ["O", 0.5162, 0.4271, 0.8295], ["O", 0.6865, 0.1036, 0.8412], ["Mg", 0.5044, 0.7782, 0.3282], ["Si", 0.8515, 0.7817, 0.4173], ["Mg", 0.7021, 0.8162, 0.497], ["Mg", 0.24, 0.4958, 0.7303], ["O", 0.4589, 0.9394, 0.5531], ["O", 0.9659, 0.6391, 0.6331], ["Si", 0.9457, 0.9707, 0.5706], ["O", 0.3856, 0.1926, 0.5726], ["O", 0.3949, 0.9508, 0.7388], ["O", 0.0687, 0.9485, 0.5469], ["O", 0.7046, 0.8114, 0.6881], ["Mg", 0.0677, 0.9625, 0.474], ["Si", 0.3451, 0.8127, 0.7045], ["O", 0.4896, 0.6774, 0.486], ["Si", 0.1663, 0.9427, 0.8701], ["Mg", 0.7175, 0.535, 0.8239], ["Mg", 0.3494, 0.6742, 0.8886], ["O", 0.1762, 0.7247, 0.6937], ["O", 0.8313, 0.7763, 0.3562], ["Si", 0.1053, 0.7022, 0.8611], ["Mg", 0.7068, 0.2637, 0.6939], ["Mg", 0.2596, 0.9874, 0.564], ["O", 0.7247, 0.6053, 0.6662], ["O", 0.712, 0.6668, 0.4468], ["O", 0.9944, 0.7845, 0.4329], ["O", 0.2379, 0.9238, 0.4829], ["Si", 0.9997, 0.2664, 0.7149], ["Si", 0.7266, 0.2572, 0.867], ["O", 0.2317, 0.6356, 0.4565], ["O", 0.5381, 0.3674, 0.2547], ["O", 0.2441, 0.8544, 0.8436], ["Si", 0.3447, 0.3002, 0.601], ["O", 0.456, 0.1215, 0.2954], ["O", 0.26, 0.1535, 0.4616], ["Si", 0.476, 0.0589, 0.3493], ["O", 0.9765, 0.5439, 0.5042], ["O", 0.6307, 0.1721, 0.372], ["Mg", 0.9048, 0.1198, 0.4602], ["Si", 0.3491, 0.394, 0.3406], ["O", 0.691, 0.029, 0.4972], ["O", 0.1481, 0.5989, 0.8864], ["Mg", 0.1098, 0.7184, 0.4635], ["Mg", 0.1238, 0.4611, 0.4975], ["O", 0.3697, 0.374, 0.4034], ["O", 0.1936, 0.286, 0.5847], ["Mg", 0.8091, 0.0084, 0.6701], ["O", 0.4477, 0.6776, 0.3918], ["O", 0.4998, 0.8691, 0.8815], ["Mg", 0.0467, 0.308, 0.3519], ["O", 0.033, 0.1429, 0.7288], ["O", 0.0512, 0.7902, 0.8993], ["Si", 0.6931, 0.6774, 0.7181], ["Si", 0.7894, 0.7865, 0.297], ["O", 0.901, 0.3496, 0.3559], ["O", 0.8686, 0.2955, 0.9003], ["O", 0.5154, 0.7396, 0.5883], ["Mg", 0.5883, 0.3347, 0.568], ["O", 0.8383, 0.1935, 0.696], ["Si", 0.6548, 0.9432, 0.8525], ["O", 0.5311, 0.2304, 0.7217], ["Si", 0.5244, 0.8873, 0.6016], ["O", 0.7796, 0.6773, 0.8815], ["Mg", 0.8098, 0.1503, 0.5572], ["O", 0.7951, 0.8205, 0.5631], ["O", 0.1915, 0.9231, 0.6321], ["O", 0.7046, 0.4253, 0.3365], ["Mg", 0.9314, 0.468, 0.7799], ["O", 0.1194, 0.3753, 0.6689], ["O", 0.8369, 0.4669, 0.7163], ["O", 0.7425, 0.3342, 0.531], ["O", 0.6728, 0.8291, 0.2939], ["O", 0.4493, 0.9082, 0.3387], ["O", 0.6534, 0.8639, 0.8019], ["O", 0.0802, 0.9717, 0.8264], ["O", 0.3615, 0.0588, 0.3909], ["O", 0.0001, 0.6504, 0.8122], ["O", 0.4815, 0.4541, 0.5827], ["O", 0.2615, 0.2781, 0.856], ["O", 0.3121, 0.2494, 0.312], ["O", 0.497, 0.1221, 0.481], ["Mg", 0.432, 0.3492, 0.7223], ["O", 0.7679, 0.3817, 0.8252], ["Si", 0.1185, 0.3735, 0.6046], ["Si", 0.8187, 0.5303, 0.6641], ["Mg", 0.4463, 0.0159, 0.8718], ["Si", 0.8457, 0.3923, 0.4812], ["H", 0.9657, 0.069, 0.2912], ["H", 0.008, 0.8894, 0.2608], ["H", 0.3258, 0.1008, 0.1966], ["H", 0.845, 0.0985, 0.3017], ["H", 0.818, 0.0126, 0.9164], ["H", 0.9501, 0.3885, 0.8995], ["H", 0.8777, 0.7198, 0.8939], ["H", 0.7614, 0.7556, 0.8819]]}, "definitions": "The barrier for holes is the channel's valence edge less the insulator's, and that for electrons is the insulator's conduction edge less the channel's. By our own rule, the glass's valence edge passes over one filled level for every 20 anions, which in oxides usually puts it 0.2 to 0.7 eV under the highest, and with nitrogen can put it further. Its conduction edge passes over up to as many empty levels that are spread over fewer than ten atoms.", "run_times": ["r²SCAN and HSE06 on the channel in our DFT code, 2 runs (3 to 12 atoms): 8 to 30 s each on 16 vCPUs (AMD EPYC, Intel Xeon).", "melt, quench and vibrations of the glass with PET-MAD, 6 runs (120 atoms): 3,242 to 4,259 s each on 4 vCPUs (AMD EPYC).", "r²SCAN relaxation of the glass in our DFT code, 6 runs (120 atoms): 161 to 710 s each on 16 vCPUs (Intel Xeon).", "levels of the glass in our DFT code, once with HSE06 and twice with dielectric-dependent PBE0, 6 runs (120 atoms): 285 to 844 s each on 16 vCPUs (AMD EPYC, Intel Xeon).", "melt and quench of the film with PET-MAD, 16 runs (147 atoms): 1,619 to 2,814 s each on 4 vCPUs (AMD EPYC).", "relaxation of the sheet on the film with PET-MAD and D3, 16 runs (183 atoms): 581 to 711 s each on 4 vCPUs (AMD EPYC).", "r²SCAN+rVV10 relaxation of the stack in our DFT code, 16 runs (183 atoms): 52 to 337 s each on 16 vCPUs (AMD EPYC, Intel Xeon)."]}